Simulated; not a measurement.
{"formula": "CaYCuTeS2", "space_group": "Cmcm", "property": "band gap", "method": {"name": "HSE06, without phonons or spin–orbit coupling, but for the values that name the coupling", "program": "dft", "known_error": "In our tests on 80 compounds of Cu or Ag, HSE06 missed the measured gap by 0.35 eV on average, and was usually too narrow."}, "notes": ["The change that spin–orbit coupling makes to the gap is from HSE06 made self-consistent with it.", "Coordinates of k are in the reciprocal axes of the conventional cell."], "structure": {"cell": {"a": 3.942, "b": 13.579, "c": 10.979}, "sites": [["Ca", "4c", 0, 0.2062, 0.25], ["Y", "4a", 0, 0, 0], ["Cu", "4c", 0, 0.5173, 0.25], ["Te", "4c", 0, 0.8916, 0.25], ["S", "8f", 0, 0.3774, 0.5851]], "relaxed_in": "r²SCAN", "starting_structure": "a calculated one from the Open Quantum Materials Database"}, "values": {"band_gap_eV": 1.29, "gap_type": "direct", "valence_top_at": "zone-boundary point k = (0, 1, 0)", "conduction_bottom_at": "zone-boundary point k = (0, 1, 0)", "least_direct_gap_eV": 1.29, "band_gap_with_spin_orbit_eV": 1.23, "least_direct_gap_with_spin_orbit_eV": 1.23}, "ground_state": {"method": "r²SCAN", "program": "dft", "energy_above_hull_meV_per_atom": 65, "band_gap_eV": 0.82, "band_gap_with_spin_orbit_eV": 0.78, "magnetic_order": "none"}, "run_times": {"this_property": ["HSE06 single point with band energies (12 atoms, 81 k-points, bands at 3 k-points): 35 s on 16 vCPUs (AMD EPYC).", "HSE06 single point, 2 runs (12 atoms): 11 s (12 k-points) and 21 s (81 k-points) on 16 vCPUs (AMD EPYC).", "HSE06+SOC single point (12 atoms, 12 k-points): 29 s on 16 vCPUs (AMD EPYC).", "Together these used 26 vCPU-minutes."]}}